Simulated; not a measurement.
{"material": "amorphous SiO₂/largely crystalline HfO₂ with an oxide layer of 50% In and 50% Ti", "family": "dipole layers between amorphous silica and largely crystalline hafnia", "design": {"dopant": "In", "codopant": "Ti", "share": 50}, "added_cations_1e14_per_cm2": {"In": 3.63, "Ti": 3.63}, "method": "Learned potentials made this structure. NEP89 quenched the two films, and PET-MAD relaxed them, and then, with every mass set to 25 u, melted the middle of the stack at 5000 K, held it at 3200 K for 4.5 ps, cooled it to 1400 K in 9 ps and then to 100 K, and relaxed it. r²SCAN at 500 eV (PAW, Γ point, dipole correction) then relaxed it for up to 12 steps, towards 0.12 eV/Å. Atoms tagged 0 stayed where the potentials put them, and those tagged 2 moved as one body. The undoped stacks' and crystalline oxides' values were calculated beforehand in the DFT code, with the same PAW files. A threshold shift is the vacuum step of a blank, which is the same stack with a layer of HfO₂, less this stack's.", "check_against_measurements": "This method missed its check: for six elements, differences between mean shifts were 0.32 V off, where 0.25 was allowed and predicting no change gives 0.44. That supports a large change's direction, and not its size. The other quantities are unchecked. No measured shift was compared for In. Measured with Ti alone, in other stacks: about +0.25 V for 1 nm of its oxide (Maeng et al., Applied Physics Letters 96, 082905, 2010).", "limits": "There is no silicon channel, gate metal or fixed charge, and the layer was put at the interface by hand. The potentials have no explicit long-range electrostatics. PET-MAD's energies favour large dipoles more than r²SCAN's do, so it probably exaggerates differences between layers. The slab's free faces can set its gap. The melt's height is fixed by an assumed volume for each oxide, which the added thickness mostly repeats.", "note": "This is one small glass. Its step scatters from glass to glass by 0.6 to 1.2 V, depending on the layer, so only the mean of many is a prediction. A state's shares are as the DFT code divides it among the atoms, and another division would give other shares.", "zero_of_the_shifts": "The blank only adds HfO₂ to HfO₂, which should shift nothing, yet its vacuum step lies 0.26 ± 0.05 V from that of the stack with no layer, for an unknown cause. So the zero of these shifts is unsure by about that much, and those from the blank were mostly more negative than the measured ones. This layer's mean shift is negative from the blank and positive from the stack with no layer, so the calculation doesn't show which way it moves a threshold.", "threshold_shift_of_all_cells_V": {"mean": -0.048, "standard_error": 0.059, "cells": 126, "mean_from_the_stack_with_no_layer": 0.223}, "r2SCAN": {"vacuum_step_hafnia_less_silica_eV": -0.336, "slab_gap_eV": 3.221, "highest_filled_state_shares": {"Si": 0.0, "O": 0.95, "Hf": 0.05, "Ti": 0.0, "In": 0.0}, "lowest_empty_state_shares": {"Si": 0.04, "O": 0.4, "Hf": 0.02, "Ti": 0.31, "In": 0.23}, "threshold_shift_V": -0.911, "largest_force_left_eV_per_angstrom": 0.594, "dopants": {"In": {"effective_coordination_number": 4.31, "oxygen_bond_angstrom": 2.074, "share_of_its_oxygens_on_Si": 0.69, "share_of_its_oxygens_on_Hf": 0.31}, "Ti": {"effective_coordination_number": 4.65, "oxygen_bond_angstrom": 1.887, "share_of_its_oxygens_on_Si": 0.06, "share_of_its_oxygens_on_Hf": 0.78}}, "Si_O_Si_bridges": 42, "oxygens_on_one_Si": 12, "O_O_bonds": 0}, "structure_from_the_learned_potentials": {"cell_angstrom": [10.5, 10.5, 29.0], "elements": "Si O O O O O O Si O Si O O Si O Si Si O O O O O O O Si O Si Si Si O Si O O Si O Si O O O Si Si O O O O O O Si Si O O O O O O Si Si O O O O O Si Si O O O O Si O Si O Si Hf O O Hf O O Hf Hf Hf O O Hf O O Hf O O O O O O Hf Hf O O Hf O O O O O O O O Hf O O Hf O O Hf Hf O O Hf O O O O O O Hf O Hf O O O Hf O O O Hf Hf Hf Hf O O O O O Hf Hf Ti O O O O O O O Ti O Ti O O In In O Ti In O In O O", "tags": "1110101010101110100110010101011000111110100101100001110011010011010000012111122211122211212122121112111211122212212212112221211112122121212122221111111111111111111111", "positions_angstrom": [[9.022, 1.66, 12.481], [3.442, 8.93, 11.296], [1.056, 3.68, 14.65], [4.388, 4.452, 6.139], [2.057, 6.707, 11.23], [7.135, 4.186, 6.072], [9.65, 2.088, 11.057], [8.097, 5.47, 6.447], [7.427, 1.787, 12.235], [2.338, 1.19, 5.883], [6.395, 1.185, 9.876], [5.652, 2.505, 7.516], [5.637, 6.289, 9.092], [7.134, 6.196, 9.974], [4.956, 2.726, 16.085], [0.326, 8.301, 8.508], [8.88, 8.108, 12.63], [5.387, 7.601, 8.116], [7.51, 8.94, 7.05], [6.022, 8.412, 10.933], [9.496, 5.66, 18.511], [2.685, 3.723, 7.851], [7.8, 0.941, 7.64], [10.498, 3.398, 10.602], [9.202, 10.196, 5.494], [6.612, 2.367, 10.962], [0.176, 9.542, 5.826], [0.014, 4.047, 13.459], [9.549, 5.746, 5.746], [3.589, 2.762, 11.342], [9.757, 5.416, 13.679], [5.148, 8.707, 5.855], [6.307, 1.23, 8.288], [0.181, 9.492, 7.44], [1.967, 8.332, 11.021], [3.214, 4.352, 11.479], [9.489, 8.22, 9.436], [4.272, 6.094, 9.867], [8.101, 4.855, 9.525], [5.132, 10.328, 6.111], [9.522, 0.821, 16.721], [1.743, 5.409, 5.911], [5.978, 4.854, 8.353], [0.679, 3.911, 11.988], [0.517, 6.892, 7.718], [3.305, 2.106, 9.837], [3.481, 5.914, 11.281], [0.481, 6.482, 6.144], [0.49, 7.967, 5.358], [2.345, 2.781, 5.426], [3.814, 0.568, 5.566], [4.434, 6.718, 12.332], [1.578, 8.629, 9.481], [9.558, 4.683, 10.208], [2.765, 4.144, 6.281], [6.256, 7.944, 6.786], [7.334, 3.553, 10.113], [5.1, 9.08, 13.345], [8.501, 5.274, 8.023], [6.964, 5.879, 17.897], [6.557, 0.323, 5.448], [7.849, 10.387, 6.379], [4.8, 8.318, 11.999], [0.862, 8.978, 12.031], [1.267, 0.123, 5.254], [0.903, 2.844, 9.397], [5.297, 0.058, 7.737], [2.272, 2.344, 8.596], [1.971, 1.234, 7.467], [5.749, 4.013, 6.962], [7.004, 6.656, 6.167], [10.09, 9.178, 13.007], [10.053, 2.207, 23.311], [6.821, 9.909, 15.434], [7.224, 4.081, 20.022], [0.674, 5.848, 19.642], [1.483, 0.193, 17.972], [3.655, 3.956, 23.738], [2.213, 7.454, 22.216], [4.804, 5.704, 23.304], [2.954, 4.019, 18.115], [10.369, 8.78, 14.56], [4.688, 7.302, 19.615], [10.052, 5.706, 23.32], [6.053, 5.705, 21.719], [6.095, 0.454, 23.685], [1.001, 2.031, 19.514], [4.716, 3.924, 19.413], [8.904, 7.457, 23.746], [7.088, 9.139, 18.101], [8.907, 0.463, 23.746], [2.009, 0.317, 20.249], [8.905, 3.955, 23.741], [4.802, 9.202, 23.31], [0.762, 9.31, 19.597], [0.803, 9.199, 21.734], [9.978, 0.558, 19.726], [10.372, 2.552, 16.083], [5.16, 1.824, 17.43], [0.846, 3.958, 23.684], [7.221, 7.415, 20.074], [4.328, 5.566, 17.545], [8.559, 7.718, 16.461], [3.331, 9.203, 21.922], [6.81, 6.699, 15.077], [7.208, 0.322, 20.095], [3.262, 7.394, 17.937], [8.582, 2.207, 21.922], [0.847, 0.456, 23.684], [7.468, 7.456, 22.213], [9.83, 9.154, 18.041], [3.655, 7.454, 23.737], [10.054, 9.206, 23.321], [5.791, 5.647, 19.608], [8.582, 9.208, 21.935], [3.327, 5.705, 21.921], [8.486, 0.34, 18.444], [0.81, 2.205, 21.729], [1.876, 5.753, 18.041], [10.022, 7.604, 19.975], [0.801, 5.709, 21.733], [3.334, 2.203, 21.928], [6.096, 3.961, 23.685], [5.915, 2.204, 19.509], [3.656, 0.452, 23.741], [5.645, 9.192, 19.66], [5.947, 3.998, 15.957], [5.072, 7.696, 16.607], [1.855, 4.06, 20.038], [7.47, 0.457, 22.218], [2.009, 7.553, 19.876], [8.58, 5.707, 21.931], [6.095, 7.451, 23.68], [8.606, 7.456, 18.553], [7.466, 3.958, 22.213], [0.617, 9.818, 16.325], [4.802, 2.204, 23.317], [8.936, 3.734, 16.697], [6.056, 2.211, 21.734], [7.591, 2.173, 18.345], [0.846, 7.457, 23.694], [6.056, 9.2, 21.727], [2.217, 3.954, 22.212], [2.219, 0.453, 22.214], [8.57, 3.918, 18.5], [9.467, 0.166, 12.855], [3.404, 0.219, 16.164], [4.877, 1.926, 14.66], [9.474, 2.722, 13.649], [2.964, 2.128, 18.823], [1.044, 0.964, 15.158], [3.922, 9.266, 18.425], [5.872, 5.766, 16.392], [1.795, 8.286, 16.902], [6.774, 8.403, 16.265], [3.418, 3.323, 16.185], [4.798, 0.554, 19.635], [8.9, 6.965, 14.563], [4.905, 10.346, 14.83], [5.199, 2.821, 11.522], [3.465, 0.522, 18.005], [2.625, 2.14, 14.494], [9.842, 3.319, 19.523], [7.987, 8.075, 10.736], [1.051, 3.01, 17.563], [2.86, 1.919, 12.482]]}, "structure_after_r2SCAN": {"cell_angstrom": [10.5, 10.5, 29.0], "elements": "Si O O O O O O Si O Si O O Si O Si Si O O O O O O O Si O Si Si Si O Si O O Si O Si O O O Si Si O O O O O O Si Si O O O O O O Si Si O O O O O Si Si O O O O Si O Si O Si Hf O O Hf O O Hf Hf Hf O O Hf O O Hf O O O O O O Hf Hf O O Hf O O O O O O O O Hf O O Hf O O Hf Hf O O Hf O O O O O O Hf O Hf O O O Hf O O O Hf Hf Hf Hf O O O O O Hf Hf Ti O O O O O O O Ti O Ti O O In In O Ti In O In O O", "tags": "1110101010101110100110010101011000111110100101100001110011010011010000012111122211122211212122121112111211122212212212112221211112122121212122221111111111111111111111", "positions_angstrom": [[9.089, 1.679, 12.43], [3.582, 8.918, 11.145], [1.286, 3.693, 14.466], [4.388, 4.452, 6.139], [2.12, 6.755, 11.23], [7.135, 4.186, 6.072], [9.627, 2.092, 10.963], [8.097, 5.47, 6.447], [7.478, 1.775, 12.234], [2.338, 1.19, 5.883], [6.426, 1.181, 9.871], [5.652, 2.505, 7.516], [5.658, 6.291, 9.091], [7.151, 6.21, 9.967], [5.362, 2.991, 15.806], [0.326, 8.301, 8.508], [9.133, 8.133, 12.57], [5.387, 7.601, 8.116], [7.51, 8.94, 7.05], [6.158, 8.486, 11.096], [9.874, 5.851, 18.126], [2.685, 3.723, 7.851], [7.8, 0.941, 7.64], [10.501, 3.376, 10.502], [9.202, 10.196, 5.494], [6.672, 2.365, 10.953], [0.176, 9.542, 5.826], [0.212, 4.034, 13.307], [9.549, 5.746, 5.746], [3.654, 2.798, 11.349], [9.995, 5.432, 13.484], [5.148, 8.707, 5.855], [6.307, 1.23, 8.288], [0.181, 9.492, 7.44], [2.085, 8.368, 10.918], [3.29, 4.388, 11.534], [9.511, 8.233, 9.443], [4.31, 6.102, 9.88], [8.12, 4.87, 9.53], [5.132, 10.328, 6.111], [9.748, 0.888, 16.49], [1.743, 5.409, 5.911], [5.978, 4.854, 8.353], [0.81, 3.827, 11.822], [0.517, 6.892, 7.718], [3.285, 2.161, 9.853], [3.533, 5.947, 11.303], [0.481, 6.482, 6.144], [0.49, 7.967, 5.358], [2.345, 2.781, 5.426], [3.814, 0.568, 5.566], [4.498, 6.75, 12.341], [1.654, 8.597, 9.381], [9.591, 4.705, 10.183], [2.765, 4.144, 6.281], [6.256, 7.944, 6.786], [7.378, 3.555, 10.098], [4.917, 9.117, 13.383], [8.501, 5.274, 8.023], [7.344, 6.058, 17.648], [6.557, 0.323, 5.448], [7.849, 10.387, 6.379], [4.846, 8.352, 12.027], [1.026, 9.15, 11.863], [1.267, 0.123, 5.254], [0.848, 2.807, 9.272], [5.297, 0.058, 7.737], [2.272, 2.344, 8.596], [1.971, 1.234, 7.467], [5.749, 4.013, 6.962], [7.004, 6.656, 6.167], [10.304, 9.256, 12.898], [10.476, 2.342, 23.058], [7.188, 10.043, 15.07], [7.645, 4.29, 19.758], [0.978, 5.844, 19.39], [1.818, 0.351, 17.706], [4.078, 4.091, 23.484], [2.636, 7.59, 21.962], [5.227, 5.839, 23.05], [3.387, 4.163, 17.924], [10.729, 8.828, 14.399], [5.078, 7.472, 19.419], [10.475, 5.841, 23.066], [6.476, 5.84, 21.465], [6.518, 0.589, 23.432], [1.394, 2.188, 19.298], [5.116, 4.061, 19.268], [9.327, 7.593, 23.493], [7.421, 9.319, 17.846], [9.33, 0.598, 23.492], [2.44, 0.443, 19.968], [9.328, 4.09, 23.488], [5.225, 9.337, 23.056], [1.221, 9.386, 19.33], [1.226, 9.335, 21.481], [10.39, 0.771, 19.501], [10.635, 2.615, 15.91], [5.65, 2.188, 17.186], [1.27, 4.093, 23.43], [7.611, 7.57, 19.827], [4.738, 5.725, 17.437], [8.95, 7.956, 16.238], [3.754, 9.338, 21.668], [7.177, 6.916, 14.871], [7.559, 0.448, 19.869], [3.594, 7.516, 17.83], [9.006, 2.343, 21.668], [1.27, 0.592, 23.431], [7.892, 7.592, 21.959], [10.147, 9.324, 17.927], [4.078, 7.59, 23.483], [10.477, 9.341, 23.068], [6.175, 5.811, 19.374], [9.005, 9.344, 21.681], [3.75, 5.84, 21.667], [8.867, 0.486, 18.296], [1.233, 2.34, 21.475], [2.245, 5.843, 17.828], [10.45, 7.673, 19.717], [1.224, 5.844, 21.479], [3.757, 2.339, 21.674], [6.519, 4.096, 23.431], [6.32, 2.374, 19.258], [4.079, 0.588, 23.487], [6.012, 9.359, 19.425], [6.295, 4.29, 15.59], [5.442, 7.858, 16.393], [2.335, 4.178, 19.806], [7.893, 0.593, 21.964], [2.438, 7.653, 19.676], [9.004, 5.843, 21.678], [6.518, 7.586, 23.427], [8.99, 7.614, 18.334], [7.89, 4.093, 21.959], [0.805, 9.895, 16.163], [5.225, 2.34, 23.063], [9.25, 3.862, 16.496], [6.479, 2.346, 21.48], [8.099, 2.356, 18.248], [1.269, 7.592, 23.44], [6.479, 9.336, 21.474], [2.64, 4.089, 21.958], [2.642, 0.589, 21.96], [8.985, 4.134, 18.298], [9.58, 0.202, 12.795], [3.813, 0.509, 15.921], [5.293, 2.158, 14.408], [9.618, 2.76, 13.544], [3.34, 2.266, 18.546], [1.284, 0.996, 15.008], [4.275, 9.4, 18.182], [6.215, 5.999, 16.182], [2.012, 8.442, 16.961], [7.13, 8.601, 16.028], [3.792, 3.536, 15.946], [5.191, 0.729, 19.305], [9.259, 6.98, 14.462], [5.318, 10.624, 14.538], [5.267, 2.881, 11.457], [3.757, 0.643, 17.777], [2.915, 2.173, 14.512], [10.367, 3.784, 19.386], [8.067, 8.078, 10.799], [1.353, 3.094, 17.343], [3.026, 1.9, 12.5]]}, "run_times": ["melt and quench of 2 cells with the learned potential PET-MAD, 64 runs (166 atoms): 2,006 to 6,057 s each on 4 vCPUs (AMD EPYC, Intel Xeon).", "r²SCAN relaxation, 127 runs (166 atoms): 87 to 971 s each on 16 vCPUs (AMD EPYC, Intel Xeon).", "HSE06 single point, 4 runs (166 atoms): 554 to 1,938 s each on 16 vCPUs (AMD EPYC, Intel Xeon)."]}